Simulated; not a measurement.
{"formula": "RuAsSe", "space_group": "P2_1", "property": "point defect", "of": {"defect": "Cl on Se's site", "site": ["Se", "2a", 0.3461, 0.8808, 0.8799]}, "method": {"name": "DD-RSH-CAM supercell at one k-point, with the atoms held where r²SCAN left them after a search in PBEsol, and corrected for its size", "program": "VASP 6.6.1, with our DFT code for the band gap and the permittivities, and pydefect 0.10.1 for the correction", "known_error": "Seventeen donors' levels were 0.19 eV from measured ones on average, but the six deeper than 0.1 eV were 0.4 off and the worst 1.7."}, "notes": ["Charges from +1 to −1 were calculated, in a supercell of 72 atoms whose images lie 11.5 Å apart. There, at one mean-value k-point, away from Γ, VASP relaxed eleven defect structures with PBEsol, and then, with r²SCAN, the best at each charge that the defect held. A relaxation stops, often at its first step in the second functional, once it is predicted to gain under 4 meV more in the first or 8 meV in the second, and that gain is counted. One that runs out of steps may have up to 50 meV left. The size correction (after Kumagai and Oba) uses a static permittivity of 23 to 26 by axis. Of two sites it is on the one that is lowest at a charge of +1, by 0.05 eV in PBEsol. Its other charges were started only there, and on another site its levels may differ.", "Only the nearest neighbours are listed, so longer bonds may be left out."], "caution": "Some of these results are doubtful; see the notes after them.", "structure": {"cell": {"a": 6.12, "b": 6.09, "c": 6.201, "beta": 112.98}, "sites": [["Ru", "2a", 0.2243, 0, 0.4571], ["Ru", "2a", 0.2247, 0.4985, 0.9591], ["As", "2a", 0.1553, 0.1397, 0.0737], ["As", "2a", 0.3501, 0.6332, 0.3758], ["Se", "2a", 0.1603, 0.3748, 0.5672], ["Se", "2a", 0.3461, 0.8808, 0.8799]], "relaxed_in": "r²SCAN", "starting_structure": "a calculated one from the Open Quantum Materials Database"}, "values": {"host_band_gap_eV": 1.52, "stable_charges": [1, 0], "further_charges_may_be_stable": true, "transition_levels": [{"charges": "+1/0", "above_valence_band_eV": 0.98, "below_conduction_band_eV": 0.55}]}, "ground_state": {"method": "r²SCAN", "program": "our DFT code", "energy_above_hull_meV_per_atom": 33, "magnetic_order": "none"}, "notes_on_the_results": {"notes": ["VASP then ran DD-RSH-CAM on two of the defect's structures and on the perfect cell, with the atoms held. Those are the states that were stable in r²SCAN or might become so, and the hybrid hasn't tested any other charge. The valence-band top is the perfect cell's highest level, moved by r²SCAN's step from its k-point to the true top, and the gap of 1.5 eV is DD-RSH-CAM's by our DFT code. DD-RSH-CAM's share of exact exchange falls from 100% at short range to 6% at long range, which is the inverse of the crystal's electronic permittivity, and is half way between at 0.3 Å. Where a band edge is made of d levels whose shell isn't full, DD-RSH-CAM's gap can be far too wide: by 1 to 3 eV in the monoxides from MnO to NiO (Liu et al., 2020, J. Phys.: Condens. Matter 32, 015502). In our tests it is 0.7 eV too wide in TiO₂, whose shell is empty, and in LiCoO₂, whose cobalt has no moment, it is 6.5 eV where HSE06 gives 4.2.", "As the Fermi level rises through the gap, the defect's charge goes from +1 to 0. (+1/0) lies 0.98 eV above the valence-band top and 0.55 eV below the conduction-band bottom. No negative state was found to be stable in the gap.", "Counting from the valence-band top, the study from r²SCAN's energies, in HSE06's gap of 1.7 eV, has (+1/0) at 1.37 eV. That puts (+1/0) 0.32 eV below HSE06's conduction-band bottom.", "At a charge of +1, it has 3 Ru at 2.52 to 2.56 Å and 1 As at 2.73 Å, where Se had 3 Ru at 2.52 to 2.55 Å and 1 As at 2.53 Å. At a charge of 0, with one unpaired electron and 62% of the atoms' spin on two Ru, it has 3 Ru at 2.53 to 2.63 Å and 1 As at 2.69 Å, where Se had 3 Ru at 2.52 to 2.55 Å and 1 As at 2.53 Å.", "At a charge of 0 a carrier has a wide orbital, which in so small a cell gains up to 0.10 eV too much by exchange with itself, so it may be bound that much less.", "This method has missed carriers that trap themselves on low-spin Co in its oxides, so it may miss one on Ru here, and a level near a band edge may in truth be deeper. At a charge of −1 the extra electrons spread widely from each of the search's usual starting structures that settled in PBEsol, whose conduction band lies too low. So four distorted starting structures were relaxed again at a k-point where that band lies 0.23 eV higher. None gave a settled structure with those electrons localised in the gap. A DX centre isn't ruled out.", "The remaining notes are on the crystal's structure and ground state.", "The crystal lies 33 meV per atom above another structure of this formula, one from our own calculations in space group P2_1/c.", "At its size, the gap in r²SCAN is typically 20 to 40% too narrow, by our tests, and can be under half the real one."]}, "run_times": {"this_property": ["Our DFT code, r²SCAN DFPT permittivity and Born charges with their ground state (12 atoms, 5×5×5 k-mesh, further k-points of its own for the field's response): 1.7 min on 16 vCPUs (Intel Xeon).", "Our DFT code, RPA@r²SCAN dielectric matrix at one q-point with its ground state (12 atoms, 4 k-points, 887 empty bands, 150 eV screening cutoff): 54 s on 16 vCPUs (Intel Xeon).", "Our DFT code, DD-RSH-CAM single point (12 atoms, 72 k-points): 4.7 min on 16 vCPUs (Intel Xeon).", "Our DFT code, DD-RSH-CAM's screened stand-in single point with band energies (12 atoms, 72 k-points, bands at 6 k-points): 9.2 min on 16 vCPUs (Intel Xeon).", "Our DFT code, r²SCAN single point (12 atoms, 48 k-points): 19 s on 4 vCPUs (Intel Xeon).", "Our DFT code, HSE06 single point with band energies (12 atoms, 72 k-points, bands at 6 k-points): 4.7 min on 16 vCPUs (Intel Xeon).", "Our DFT code, r²SCAN single point with band energies (12 atoms, 96 k-points, bands at 4 k-points): 29 s on 4 vCPUs (Intel Xeon).", "Our DFT code, r²SCAN DFPT Γ-point phonons, permittivity and Born charges with their ground state (12 atoms, 5×5×5 k-mesh, further k-points of its own for the field's response): 3.1 min on 16 vCPUs (Intel Xeon).", "pydefect, finite-size charge corrections, 12 runs: 2 to 5 s each on 4 vCPUs, summing to 34 s.", "Its runs, timed or not, include those on the perfect crystal, and the semilocal search for the defect's structures."]}}